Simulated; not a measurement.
{"step": "Ir(MeCp)(cod)* → Ir(cod)* + (MeCp)*", "covered_by": "CO*, 14 in the cell, or 7.7 a nm²", "abbreviations": {"MeCp": "methylcyclopentadienyl, C6H7", "cod": "1,5-cyclooctadiene, C8H12"}, "face": "Ir(211)", "about": "Part of a network of reactions for the thermal atomic layer deposition of Ir on itself. The slab was cut from the crystal at rev-vdW-DF2's lattice (a = 3.859 Å), and is 8.5 Å thick, with its lowest 50% of atoms held. It has (111) terraces three atoms wide, between (100) steps. In rev-vdW-DF2's tests of this slab with Cl, CO and an adatom, a finer k-mesh than the energies' moved an energy of adsorption by up to 0.008 eV (0.4%), a wider cell (where the site was the same) by 0.009 eV (0.5%), and more held layers by 0.02 eV (1.2%), where the percentages are of those energies' mean size.", "method": "Plane-wave PAW DFT in our DFT code. rev-vdW-DF2 made the structures and vibrations, from starts that learned potentials proposed, and r²SCAN+rVV10, optB88-vdW and RPBE are single points on those structures. optB88-vdW is close kin to rev-vdW-DF2, so their agreement shows little. RPBE has no dispersion, so it binds large fragments too weakly, to the slab and to each other. A star marks what is adsorbed. Energies are electronic, with no zero-point energy unless they say so. PET-MAD ran with D3 dispersion. The slab is Ir120, with its lowest 60 atoms held, in a cell of 1.82 nm² by 30 Å, with a dipole correction. Its k-mesh is 2×2 shifted for structures and 2×2 shifted for energies, which are extrapolated from a Gaussian smearing of 0.2 eV. Each energy had a search for lower electronic states. rev-vdW-DF2's also tested for a magnet, and the other methods have spin only where it found one. In a bond or a structure the slab's atoms are marked (s) and the layer's (l), and z is from the slab's highest atom under the layer alone. Atoms count as bonded within 1.22 times the sum of their covalent radii plus 0.1 Å, and hollows of different stacking aren't told apart. Wavenumbers are with the slab held still, so by the reduced mass the stretch of a bond to one of its atoms is too low, by up to about half where that atom is much the lighter. The layer is held still too, so the stretch of a heavy atom's bond to one of its light atoms can be several times too low. The layer's copies are spectators, and whatever the equation names is added to them. Every structure has that same count, which stay whole on the slab but are arranged anew, and its energy is taken against the layer alone, as its own search arranged it, which needn't be the lowest way. What is added can squeeze the spectators into the rest of a small cell, which can cost more than on a wide face at this coverage. Only a metal atom that is added, bare or in a complex, may bond to spectators, and not if one of its ligands is their like. Any other bond to one counts as another species, and so as another step. Whether such a layer would form, or last at a process's temperature, isn't tested here. Each reactant and product is at its lowest found, in a cell of its own with the whole layer. But Ir(MeCp)(cod)* was sought by landing the free molecule, so a lower form may lie behind a barrier. A path may pass through such a form, and the values still count from the given one.", "the_layer_alone_in_rev-vdW-DF2": {"copies_by_their_bonds": {"C to 1 Ir": 14}}, "search": "The learned potential PET-MAD began 32 scans, tried tops in 112 further arrangements of the spectators, and refined the lowest. DFT tried 2 of its lowest paths, and a lower one may exist. Moves between sites, of the spectators too, are taken to be faster than the step.", "known_errors": ["Against 15 barriers of small molecules on Ru, Rh, Ir and NiAl, derived from measurements (three are those of functionals that match molecular beams, one of them RPBE), the mean absolute error was 0.41 eV (46% of the mean size) in rev-vdW-DF2, 0.50 (55%) in r²SCAN+rVV10, 0.35 (39%) in optB88-vdW and 0.16 (18%) in RPBE. On average rev-vdW-DF2 put the 7 from the gas 0.56 eV (77%) too low, the 5 splittings on the surface 0.29 eV (31%) too low and the 3 recombinations 0.28 eV (22%) too high. In rev-vdW-DF2, 29 differences between them of over 0.2 eV (0.87 on average) were 58% off, and 86% had the right sign. So rev-vdW-DF2 missed our pass mark (0.2 eV and 25%, with differences under 50% off and 85% right in sign). RPBE met it. Trends between faces are barely tested. No measured case had a halogen, a precursor or a large ligand, or was on Mo or a silicide.", "In all 26 whole reactions that were checked against tabulated enthalpies (of metal halides, carbonyls and RuO₄), all four methods put the way from the gaseous precursor to the film too far uphill, by a mean 1.6 to 1.9 eV a molecule (47% to 57% of the mean size). Their spread doesn't show this error, and how it's shared among the steps is unknown.", "That check is of clean faces. Among spectators only two values were checked, water's binding among O on Ru and CO's barrier to burning among O on Rh (with 0.44 of a layer, against the measured 0.5), and the mean absolute error was 0.18 eV (20% of the mean size) in rev-vdW-DF2, 0.33 (37%) in r²SCAN+rVV10, 0.18 (21%) in optB88-vdW and 0.27 (30%) in RPBE. These are too few for a pass.", "A lower arrangement may exist. A fragment that is no step's reactant has seldom had such a start.", "Of 161 random states and tops on covered faces, a search twice as long from another seed found one lower by over 0.1 eV for 29 (18%), by 1.12 eV at most, and only a higher one for 25. It found one for 1 of the 2 that had none.", "In 14 random cases with no spin in the narrower cells, VASP's r²SCAN+rVV10 gave the saddles' heights over their two ends within 0.008 eV of this program's on average (1.0% of their mean size), and 0.04 eV at worst."], "outcome": "On the lowest proposed path DFT found no saddle, and its products relaxed straight back to the reactants. The path may rise further, so the barrier is a lower bound for it. The top is no stationary point: DFT relaxed it with its reacting coordinates held where PET-MAD's path was highest, and with springs on any other bond within the adsorbate that was about to part.", "top_above_the_reactants_eV": {"covered": {"r²SCAN+rVV10": 0.63, "optB88-vdW": 1.16, "RPBE": 3.81}, "clean": {"rev-vdW-DF2": 0.29, "r²SCAN+rVV10": 0.26, "optB88-vdW": 0.37, "RPBE": 0.3}}, "top_above_the_free_molecule_eV": {"covered": {"r²SCAN+rVV10": -1.23, "optB88-vdW": -0.25, "RPBE": 5.38, "signs": "differ, but only by RPBE's"}, "clean": {"rev-vdW-DF2": -4.08, "r²SCAN+rVV10": -4.81, "optB88-vdW": -3.88, "RPBE": -0.83}}, "entrance": "PET-MAD pressed the molecule through the layer onto the slab and lifted it off in several ways, and DFT relaxed only the highest point of the lowest one or two, with the height of its centre held and springs that keep its bonds from stretching far, which can raise it. A point whose layer then moved by over 0.8 Å is passed over, so the easiest way in may be lower. It lay 4.6 Å from the slab, and at 0.65 eV against the free molecule in rev-vdW-DF2. It was still 1.5 Å above the layer there, so that energy probably comes from bending the molecule or rearranging the layer, which weren't told apart. It may be a real cost of getting ready to bind, or may be the search's. The layer moved by up to 0.4 Å in that relaxation, so a point further in may lie higher.", "rates": {"about": "By transition-state theory, at kT/h over the highest in free energy of the top and the two sides, with no tunnelling, diffusion or count of equivalent paths. Where two fragments meet, a constant is per site, and is to be multiplied by both coverages. The adsorbate's atoms vibrate harmonically on a rigid slab, with imaginary modes and those under 50 cm⁻¹ raised to that, which understates the entropy of what is loosely bound. They leave out the layer's own vibrations and the entropy of its arrangements. The products apart have no energy here, so no rise to them is counted.", "°C": [200, 300, 400], "forward": {"rev-vdW-DF2_zero_point_change_to_the_top_eV": 0.01, "rev-vdW-DF2_prefactor_over_the_top_at_300_°C_per_s": "1.1e+11", "log10_rate_constant_per_s": {"rev-vdW-DF2": [0.6, 2.4, 3.7], "r²SCAN+rVV10": [4.3, 5.5, 6.3], "optB88-vdW": [-1.4, 0.8, 2.3], "RPBE": [-29.6, -22.5, -17.6], "range": [33.9, 28.0, 23.9], "range_without_RPBE": [5.7, 4.7, 4.0]}}, "from_the_gas": {"about": "Of an ideal gas that is trapped at every collision, and then either leaves or takes this step, on 15 sites a nm². It assumes a free way to where the path begins, which may be a ready hole in the layer, so the real chance may be orders of magnitude lower.", "collisions_per_site_and_s_at_10_Pa": [4100.0, 3800.0, 3500.0], "log10_chance_per_collision_if_the_way_in_is_free": {"rev-vdW-DF2": [-4.1, -4.8, -5.2], "r²SCAN+rVV10": [0.0, 0.0, 0.0], "optB88-vdW": [-5.7, -6.1, -6.3], "RPBE": [-65.7, -55.5, -48.4], "range": [65.7, 55.5, 48.4], "range_without_RPBE": [5.7, 6.1, 6.3]}}}, "in_rev-vdW-DF2": {"apart": {"Ir(MeCp)(cod)*": "C to 1 Ir (×4)"}, "along_the_path": {"before": {"eV_against_the_top_on_the_structures_mesh": -0.31, "parting_Ir1–C7_Å": 2.69, "bonded": "Ir to 5 Ir; C to 1 Ir (×6)"}, "top": {"eV_against_the_top_on_the_structures_mesh": 0.0, "parting_Ir1–C7_Å": 2.44, "bonded": "Ir to 5 Ir; C to 1 Ir (×5)"}}, "at_the_top": {"bonds_to_the_slab_Å": {"Ir1–Ir(s)": [2.7, 2.72, 2.74, 2.84, 2.95], "C6–Ir(s)": [2.22], "C9–Ir(s)": [2.13], "C11–Ir(s)": [2.19], "C13–Ir(s)": [2.22], "C25–Ir(s)": [2.14]}, "own_bonds_Å": {"C2–C6": 1.5, "Ir1–C7": 2.44, "C6–C7": 1.5, "C7–C9": 1.49, "C9–C11": 1.51, "C6–C13": 1.43, "C11–C13": 1.47, "Ir1–C15": 2.31, "Ir1–C17": 2.2, "C15–C17": 1.4, "C17–C19": 1.51, "C19–C22": 1.52, "C22–C25": 1.51, "Ir1–C27": 2.16, "C25–C27": 1.49, "C27–C29": 1.53, "C15–C32": 1.51, "C29–C32": 1.53}, "bader_charge_e": 0.23, "bader_charges_e": {"Ir1": 0.27, "C2": 0.03, "C6": -0.07, "C7": -0.17, "C9": -0.09, "C11": -0.1, "C13": -0.09, "C15": -0.09, "C17": -0.08, "C19": 0.03, "C22": 0.04, "C25": -0.1, "C27": -0.09, "C29": 0.04, "C32": 0.04}, "work_function_eV": {"the_layer_alone": 6.36, "with_it": 5.24}, "wavenumbers_cm-1": "300i 91 102 110 124 137 149 167 189 190 201 205 223 236 275 285 289 336 347 355 387 416 448 459 489 529 582 589 614 658 679 719 744 765 797 813 836 839 857 875 880 882 904 929 935 956 960 971 980 992 1001 1009 1025 1033 1057 1094 1123 1131 1162 1171 1194 1201 1222 1225 1235 1237 1257 1280 1301 1310 1317 1338 1351 1357 1380 1388 1393 1408 1424 1428 1436 1458 1484 2686 2895 2906 2932 2937 2938 2942 2947 2963 2973 2976 2990 2994 3060 3090 3099 3102 3133 3147", "to_the_nearest_spectators_Å": ["H16–O(l) 2.04", "H26–C(l) 2.19", "H18–C(l) 2.29"], "structure_Å": "Ir1 0.00 0.00 0.98; C2 3.74 1.36 2.71; H3 3.32 2.25 2.21; H4 3.16 1.23 3.65; H5 4.78 1.58 2.97; C6 3.63 0.10 1.90; C7 2.31 -0.53 1.59; H8 1.67 -0.39 2.48; C9 2.59 -1.96 1.31; H10 1.81 -2.64 1.64; C11 4.01 -2.26 1.73; H12 4.18 -3.07 2.46; C13 4.59 -0.94 2.02; H14 5.55 -0.81 2.54; C15 0.08 0.85 3.13; H16 0.90 1.55 3.12; C17 -1.08 1.24 2.44; H18 -1.04 2.24 2.02; C19 -2.48 0.77 2.76; H20 -2.86 1.36 3.61; H21 -3.13 1.11 1.91; C22 -2.75 -0.71 2.98; H23 -3.82 -0.89 2.82; H24 -2.56 -0.97 4.04; C25 -1.95 -1.68 2.14; H26 -2.35 -2.67 2.36; C27 -0.47 -1.65 2.29; H28 -0.04 -2.53 1.78; C29 0.08 -1.58 3.72; H30 1.11 -1.98 3.73; H31 -0.51 -2.27 4.35; C32 0.06 -0.15 4.26; H33 -0.83 0.03 4.88; H34 0.93 0.02 4.92; Ir(s) -0.29 1.52 -1.54; Ir(s) 0.21 -1.16 -1.47; Ir(s) 2.09 0.59 -0.69; Ir(s) -2.41 1.03 -0.10; Ir(s) -1.97 -1.57 0.00; Ir(s) 4.62 -0.18 -0.06; Ir(s) 2.68 -2.03 -0.81; Ir(s) 5.08 -2.89 -0.07; O(l) 1.08 3.41 2.31; C(l) -1.32 -4.52 1.80; C(l) -2.80 3.69 1.82"}}, "notes": ["Ir(MeCp)(cod)* is bound differently on the clean face (Ir to 4 Ir; C to 1 Ir (×6)), so the two faces' values are of unlike states.", "In RPBE the reactant lies above the free molecule at this structure, so barriers and rates from that state mean little there."], "notes_on_the_results": {"doubts": ["Ir(MeCp)(cod)* on the clean face has a ring that lies on the slab, and holds its Ir by only one carbon, so it's well on the way to splitting."]}, "run_times": ["a search for a fragment's layers with the learned potential PET-MAD (196 atoms): 5,091 s on 16 vCPUs (AMD EPYC).", "anneals by molecular dynamics, and relaxations with a learned potential, and not DFT (148 atoms): 40 s on one shared H100.", "relaxations with a learned potential, and not DFT (148 atoms): 1 s on one shared H100.", "rev-vdW-DF2 relaxation of a slab in our DFT code, 4 runs (148 atoms): 504 to 1,521 s each on 16 vCPUs (AMD EPYC, Intel Xeon).", "rev-vdW-DF2 single point on a slab in our DFT code, with a search for lower electronic states, 4 runs (148 to 182 atoms): 193 to 2,749 s each on 16 vCPUs (AMD EPYC, Intel Xeon).", "a search for a fragment's poses with the learned potential PET-MAD (154 atoms): 2,899 s on 16 vCPUs (Intel Xeon).", "a search for a step's saddles with the learned potential PET-MAD, 2 runs (154 to 182 atoms): 1,415 to 5,518 s each on 16 vCPUs (AMD EPYC).", "a search for a fragment's poses among spectators with the learned potential PET-MAD (182 atoms): 2,889 s on 16 vCPUs (AMD EPYC).", "rev-vdW-DF2 search for a saddle and its ends in our DFT code, with the learned potential PET-MAD choosing the steps (182 atoms): 7,398 s on 16 vCPUs (Intel Xeon).", "r²SCAN+rVV10 single point on a slab in our DFT code, with a search for lower electronic states, 2 runs (148 to 182 atoms): 937 to 990 s each on 16 vCPUs (Intel Xeon).", "optB88-vdW single point on a slab in our DFT code, with a search for lower electronic states, 2 runs (148 to 182 atoms): 158 to 264 s each on 16 vCPUs (Intel Xeon).", "RPBE single point on a slab in our DFT code, with a search for lower electronic states, 2 runs (148 to 182 atoms): 79 to 105 s each on 16 vCPUs (AMD EPYC).", "rev-vdW-DF2 force constants of an adsorbate by finite differences in our DFT code, 6 runs (182 atoms): 2,120 to 7,195 s each on 16 vCPUs (AMD EPYC, Intel Xeon)."]}